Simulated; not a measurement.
{"formula": "Y2Bi2O7", "space_group": "P2_1", "property": "spontaneous polarisation and its reversal", "method": {"name": "r²SCAN, by the Berry phase along a path from a relaxed non-polar structure, at 0 K", "program": "The DFT code, with our own scripts for that structure, the path, the branch and the barrier", "known_error": "In our tests on 22 ferroelectric phases, the polarisation at 0 K was typically 28% from the one measured at finite temperature and usually too high, by half or more in all five with barriers under 5 meV per atom. At worst it was 6.6 times the measured one in SrBi₂Ta₂O₉ and 3.5 times in Sn₂P₂S₆, or 1.9 and 2.3 times other published values, which we took up only after seeing those misses. No measurement tests the barrier or the field."}, "notes": ["The polarisation is the change from the reference, a non-polar structure halfway to the reversed crystal, on the one branch that the Berry phase follows over 8 points of a path from there to the crystal, which are interpolated and not relaxed. It is the charge that this route carries, and one that moves other atoms, or turns whole molecules, can give another size or the opposite sign.", "The reference was relaxed with its symmetry held, and is given with its own axes, origin and order of sites.", "The reference is the top of the path. Another route could be easier.", "The ideal field comes from the path's steepest slope of the energy against the polarisation, with the whole crystal turning over at once. Real crystals switch at far lower fields, by moving the walls between domains, if they don't break down first.", "Of five far references that were found, DFT was given only the two that a learned potential, PET-OMat, chose after relaxing each itself. No value here is the potential's.", "References were sought only in the crystal's primitive cell. An antipolar order that needs a larger cell wasn't tried, and could lie far lower, even below the crystal.", "Where a cation has a lone pair, as Pb, Bi and Sn can, r²SCAN can greatly overstate the polar distortion, as it did in PbTiO₃ and Sn₂P₂S₆.", "Beside a near reference, a far one is taken for the top of the polar well only where a firm path with a low barrier leads to it.", "The values leave out spin–orbit coupling.", "The remaining notes are on the crystal's structure and ground state.", "The gap in r²SCAN is typically 20 to 30% too narrow, by our tests."], "caution": "Some of these results are doubtful; see the notes after them.", "structure": {"cell": {"a": 8.407, "b": 5.556, "c": 13.847, "beta": 98.23}, "sites": [["Y", "2a", 0.1226, 0, 0.0432], ["Y", "2a", 0.2721, 0.4428, 0.8702], ["Y", "2a", 0.3116, 0.8717, 0.6494], ["Y", "2a", 0.3209, 0.4459, 0.4519], ["Bi", "2a", 0.0061, 0.931, 0.7918], ["Bi", "2a", 0.0081, 0.4243, 0.5993], ["Bi", "2a", 0.3529, 0.9379, 0.2923], ["Bi", "2a", 0.4294, 0.4512, 0.154], ["O", "2a", 0.0499, 0.2257, 0.9053], ["O", "2a", 0.1023, 0.7177, 0.9246], ["O", "2a", 0.1195, 0.7049, 0.522], ["O", "2a", 0.141, 0.6971, 0.33], ["O", "2a", 0.1439, 0.5886, 0.7219], ["O", "2a", 0.1635, 0.1692, 0.3759], ["O", "2a", 0.2127, 0.2267, 0.5837], ["O", "2a", 0.2118, 0.2551, 0.1756], ["O", "2a", 0.3096, 0.7795, 0.1411], ["O", "2a", 0.3329, 0.0815, 0.8129], ["O", "2a", 0.3792, 0.3149, 0.0172], ["O", "2a", 0.4404, 0.5465, 0.3123], ["O", "2a", 0.4527, 0.6426, 0.7853], ["O", "2a", 0.4648, 0.7017, 0.5518]], "relaxed_in": "r²SCAN", "starting_structure": "a calculated one from the Alexandria database"}, "values": {"spontaneous_polarisation_μC_per_cm2": 21.4, "switching_barrier_upper_bound_meV_per_atom": 74.5, "polar_well_depth_upper_bound_meV_per_atom": 74.5, "ideal_switching_field_upper_bound_MV_per_cm": 114, "its_components_along_the_axes_μC_per_cm2": {"b": -21.4}, "quanta_between_branches_μC_per_cm2": {"b": 13.9}, "shifts_along_the_polarisation_Å": {"Y1": -0.24, "Y2": 0.08, "Y3": 0.48, "Y4": 0.06, "Bi1": 0.15, "Bi2": 0.18, "Bi3": 0.11, "Bi4": 0.03, "O1": -0.19, "O2": 0.03, "O3": -0.05, "O4": 0.17, "O5": -0.73, "O6": 0.1, "O7": -0.04, "O8": -0.25, "O9": -0.41, "O10": 0.67, "O11": 0.79, "O12": -0.5, "O13": 0.39, "O14": 0.03}, "reference_band_gap_eV": 1.53, "reference_energy_above_the_crystal_meV_per_atom": 74.5, "reference_structure": {"space_group": "P2_1/m", "cell": {"a": 8.417, "b": 5.779, "c": 13.814, "beta": 97.16}, "sites": [["Y", "2e", 0.1422, 0.25, 0.8846], ["Y", "2e", 0.4054, 0.25, 0.4424], ["Y", "2e", 0.7931, 0.25, 0.3763], ["Y", "2e", 0.7949, 0.25, 0.9624], ["Bi", "2e", 0.1709, 0.25, 0.2033], ["Bi", "2e", 0.5088, 0.25, 0.6912], ["Bi", "2e", 0.5277, 0.25, 0.1247], ["Bi", "2e", 0.9291, 0.25, 0.6677], ["O", "2a", 0, 0, 0], ["O", "2e", 0.5732, 0.25, 0.269], ["O", "2e", 0.8957, 0.25, 0.8185], ["O", "2e", 0.9252, 0.25, 0.5228], ["O", "4f", 0.0982, 0.005, 0.7195], ["O", "4f", 0.2711, 0.5024, 0.3337], ["O", "4f", 0.3267, 0.5122, 0.9302], ["O", "4f", 0.3424, 0.0209, 0.1366], ["O", "4f", 0.4011, 0.016, 0.5733]]}}, "ground_state": {"method": "r²SCAN", "program": "dft", "energy_above_hull_meV_per_atom": 76, "magnetic_order": "none"}, "notes_on_the_results": {"notes": ["The shifts of the crystal's sites run from the reference to the crystal, and are measured from the mean of the O atoms. The largest shift in any direction is 1.19 Å, of O.", "The path has a gap at every point that was calculated.", "Another reference, in space group P2_1/m, lies 110 meV per atom above the crystal. Its unrelaxed path's barrier is 110 meV per atom. By that route the polarisation would be 49.2 μC/cm² along −b, since other atoms end in other places, and so more or less charge is carried across the crystal.", "The search went on to far references, which take a large shear, or a shift of over 1.2 Å for some atom or 0.56 Å as a root mean square. Their paths' values are printed only for comparison, since a real crystal may well not switch by so long a route.", "A far one, in space group P222_1, lies 114 meV per atom above the crystal. Its unrelaxed path's barrier is 130 meV per atom, and it carries 21.4 μC/cm².", "A far one, in space group P2_1/c, lies 6.2 meV per atom below the crystal. Its unrelaxed path's barrier is 148 meV per atom from the crystal's side and 154 from that lower structure's, and it carries 20.4 μC/cm².", "A far reference lies below the crystal, so the crystal is at best metastable."]}, "run_times": {"this_property": ["r²SCAN relaxation, 5 runs (44 atoms): from 20 s (36 k-points, 2 steps) to 44 s (18 k-points, 13 steps) on 16 vCPUs (AMD EPYC), summing to 3.0 min.", "r²SCAN single point, 4 runs (44 atoms): from 21 s (60 k-points) to 27 s (72 k-points) on 16 vCPUs (AMD EPYC), summing to 95 s.", "r²SCAN single point with band energies, 9 runs (44 atoms): from 11 s (18 k-points, bands at 10 k-points) to 68 s (40 k-points, bands at 73 k-points) on 16 vCPUs (AMD EPYC), summing to 4.3 min.", "r²SCAN single point with Berry-phase polarisation, 36 runs (44 atoms): from 9 s to 32 s (both of those: 30 k-points) on 16 vCPUs (AMD EPYC), summing to 13 min.", "The learned potential PET-OMat, screening of polarisation-switching paths (44 atoms, 5 paths): 1.9 min on 4 vCPUs (AMD EPYC).", "Together these used 5.9 vCPU-hours."]}}